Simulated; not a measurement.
{"formula": "MnSnS4", "space_group": "P2/m", "property": "effective masses", "method": {"name": "r²SCAN+rVV10 without spin–orbit coupling or phonons, as the bare bands' conductivity masses, averaged over each edge's carriers at 300 K", "program": "The DFT code and BoltzTraP2 26.3.1", "known_error": "We have no test on magnets, whose masses depend strongly on the functional."}, "notes": ["The layers lie in the ab plane.", "A carrier's mass is the harmonic mean over directions.", "The distance to the next band is the least at one k-point, among the states within 0.1 eV of the edge.", "The moments are held in their order, which a real crystal may have lost at 300 K. Another order, even of nearly the same energy, can halve or double a heavy mass.", "The remaining notes are on the crystal's structure and ground state.", "Without a U, the gap in r²SCAN+rVV10 of a compound with moments on an open d shell can be several times too narrow.", "r²SCAN+rVV10 can choose the wrong magnetic order, or give one to a crystal that really has none."], "values": {"electron_mass_mₑ": 0.72, "electron_masses_by_direction_mₑ": {"along b": 0.51, "at 12° from the normal to the bc plane": 0.73, "at 12° from c": 1.2}, "electron_mass_within_layers_mₑ": 0.63, "electron_density_of_states_mass_mₑ": 1.4, "effective_density_of_conduction_states_at_300_K_per_cm3": 3.9e+19, "distance_to_the_next_conduction_band_of_its_spin_eV": 0.27, "hole_mass_mₑ": 1.1, "hole_masses_by_direction_mₑ": {"at 8° from c": 0.43, "along b": 2.7, "at 8° from the normal to the bc plane": 6.4}, "hole_mass_within_layers_mₑ": 3.3, "hole_density_of_states_mass_mₑ": 3.5, "effective_density_of_valence_states_at_300_K_per_cm3": 1.7e+20, "distance_to_the_next_valence_band_of_its_spin_eV": 0.06}, "structure": {"cell": {"a": 6.114, "b": 3.531, "c": 6.177, "beta": 108.67}, "sites": [["Mn", "1a", 0, 0, 0], ["Sn", "1e", 0.5, 0.5, 0], ["S", "2m", 0.2351, 0, 0.759], ["S", "2n", 0.2188, 0.5, 0.2292]], "relaxed_in": "r²SCAN+rVV10", "starting_structure": "a calculated one from the Alexandria database"}, "ground_state": {"method": "r²SCAN+rVV10", "program": "dft", "energy_above_hull_meV_per_atom": 50, "magnetic_order": "antiferromagnetic"}, "notes_on_the_results": {"notes": ["The magnetic cell is twice as large as the crystal's primitive cell. That folds the bands, so the next band can be the same one, brought from another wavevector."]}, "run_times": {"this_property": ["r²SCAN+rVV10 single point with band energies, 7 runs (12 atoms, 144 k-points, spin-polarised): from 11 s (bands at 59 k-points) to 33 s (bands at 301 k-points) on 16 vCPUs (AMD EPYC), summing to 2.7 min.", "BoltzTraP2, band interpolation and Boltzmann transport (12 atoms, 14 bands, 765 irreducible k-points): 43 s on 4 vCPUs (AMD EPYC).", "Together these used 46 vCPU-minutes."]}}